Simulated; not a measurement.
{"formula": "RhPdAl2", "space_group": "P4/mmm", "property": "plasma frequency and Fermi velocity", "method": {"name": "r²SCAN", "program": "The DFT code and BoltzTraP2 26.3.1", "known_error": "In our tests on 28 metals, its plasma frequencies missed the measured ones by 13% in the median and were mostly too high, most of all in the magnets Fe and FeSn, at 1.7 and 2.6 times the measured."}, "notes": ["BoltzTraP2 interpolated the bands from 336 irreducible k-points. The sums over the Fermi surface are at 300 K, without spin–orbit coupling. The plasma frequency is Drude's, unscreened. All electrons are taken to have one mean free path λ, which isn't calculated. Correlations that make electrons heavier are left out."], "structure": {"cell": {"a": 4.316, "c": 2.947}, "sites": [["Rh", "1a", 0, 0, 0], ["Pd", "1c", 0.5, 0.5, 0], ["Al", "2e", 0, 0.5, 0.5]], "relaxed_in": "r²SCAN", "starting_structure": "a calculated one from the Alexandria database"}, "values": {"plasma_frequency_eV": 6.61, "rms_fermi_velocity_1e5_m_per_s": 7.46, "resistivity_times_mean_free_path_1e-16_ohm_m2": 9.0, "lowest_plasma_frequency_eV": 5.04, "highest_plasma_frequency_eV": 7.27, "resistivity_times_mean_free_path_along_best_axis_1e-16_ohm_m2": 7.24, "resistivity_times_mean_free_path_along_worst_axis_1e-16_ohm_m2": 17.5}, "ground_state": {"method": "r²SCAN", "program": "dft", "energy_above_hull_meV_per_atom": 55, "magnetic_order": "none"}, "notes_on_the_results": {"notes": ["The plasma frequency is 7.27 eV in the ab plane and 5.04 along c, with a root mean square of 6.61. On their own k-mesh, these sums have 0.41 states per eV and atom at the Fermi level.", "The resistivity times λ is 7.24 × 10⁻¹⁶ Ω m² in the ab plane and 17.5 along c, with a harmonic mean of 9.00."]}, "run_times": {"this_property": ["r²SCAN single point with band energies, 3 runs (4 atoms, 784 k-points): from 9 s (bands at 336 k-points) to 12 s (bands at 320 k-points) on 4 vCPUs (Intel Xeon), summing to 32 s.", "BoltzTraP2, band interpolation and Boltzmann transport, 2 runs (4 atoms, 3 bands): 7 s (336 irreducible k-points) and 9 s (135 irreducible k-points) on 4 vCPUs (AMD EPYC).", "Together these used 3.2 vCPU-minutes."]}}